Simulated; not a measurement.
{"series": "recombinative desorption, as the reaction changes (crystal: Si; face: (001)-2×1; cover of the other sites: none; site: neighbouring atoms of two dimers in one row; top layers: with its top three layers of Ge)", "what_changes": "the reaction", "about": "These values are gathered from the members' own records, and the series may have further members that aren't given here. A pair of members is compared in the methods that have both. The methods disagree on it if two put it in opposite orders, each by more than any stated margin, and it's otherwise too close to tell if one is within that margin. Signs are counted likewise. A percentage is null where the mean size is within the margin. Agreement between methods doesn't show that they're right.", "quantities": [{"quantity": "the barrier from the lowest earlier minimum on the surface to the saddle, in eV", "methods_and_checks": ["Plane-wave PAW DFT on slabs in the DFT code, with no zero-point terms. A learned potential proposed the structures, r²SCAN+rVV10 converged them, and any other method is a single point on those. This sort of step missed our check against measurements. Against 6 measured barriers to the desorption of H₂ from Si, Ge and diamond, and of HCl and HBr from Ge, with zero-point terms added and the lowest of our mechanisms for each, r²SCAN+rVV10 was off by 0.33 eV on average (15% of their mean size), and too high in 4. On the same structures the error was 0.34 eV (15%) in HSE06-D3(BJ), 0.43 eV (19%) in rev-vdW-DF2, 0.49 eV (21%) in RPBE. Of 8 differences over 0.3 eV between those cases, r²SCAN+rVV10 had the right sign in 8, and was off by 0.63 eV (39%) on average. Most of the references rest on desorption peaks with an assumed prefactor, and are uncertain by about 15%. The largest misses, on diamond, are each for one mechanism. RPBE has no dispersion term, so can put a state that dispersion binds, as it does a large adsorbed molecule, far too high. The methods' agreement is therefore also counted without it."], "members": [{"member": "Cl* + H* → HCl(g), at neighbouring atoms of two dimers in one row (Ge–Cl and Ge–H)", "note": "Its own record lists a doubt.", "r²SCAN+rVV10": 1.27, "HSE06-D3(BJ)": 1.24, "rev-vdW-DF2": 1.05, "RPBE": 1.06}, {"member": "H* + H* → H₂(g), at neighbouring atoms of two dimers in one row (Ge–H and Ge–H)", "note": "Its own record lists a doubt. The program warned of one of its states in HSE06-D3(BJ).", "r²SCAN+rVV10": 1.86, "HSE06-D3(BJ)": 2.04, "rev-vdW-DF2": 1.16, "RPBE": 1.11}], "agreement": {"margin": 0.03, "all methods but RPBE": {"on_each_member's_sign": {"agree": 2, "disagree": 0}, "on_each_pair's_order": {"agree": 1, "disagree": 0}}, "all methods": {"on_each_member's_sign": {"agree": 2, "disagree": 0}, "on_each_pair's_order": {"agree": 1, "disagree": 0}}, "HSE06-D3(BJ) against r²SCAN+rVV10": {"on_each_member's_sign": {"agree": 2, "disagree": 0}, "on_each_pair's_order": {"agree": 1, "disagree": 0}, "mean_difference": 0.075, "mean_absolute_difference_as_percent_of_the_mean_size": 6.7, "mean_absolute_difference_in_changes_between_members_as_percent_of_their_mean_size": 35.6}, "rev-vdW-DF2 against r²SCAN+rVV10": {"on_each_member's_sign": {"agree": 2, "disagree": 0}, "on_each_pair's_order": {"agree": 1, "disagree": 0}, "mean_difference": -0.46, "mean_absolute_difference_as_percent_of_the_mean_size": 29.4, "mean_absolute_difference_in_changes_between_members_as_percent_of_their_mean_size": 81.4}, "RPBE against r²SCAN+rVV10": {"on_each_member's_sign": {"agree": 2, "disagree": 0}, "on_each_pair's_order": {"agree": 1, "disagree": 0}, "mean_difference": -0.48, "mean_absolute_difference_as_percent_of_the_mean_size": 30.7, "mean_absolute_difference_in_changes_between_members_as_percent_of_their_mean_size": 91.5}}}, {"quantity": "the largest rise on the whole way from the reactants to the products, any desorption included, in eV", "methods_and_checks": ["Plane-wave PAW DFT on slabs in the DFT code, with no zero-point terms. A learned potential proposed the structures, r²SCAN+rVV10 converged them, and any other method is a single point on those. This sort of step missed our check against measurements. Against 6 measured barriers to the desorption of H₂ from Si, Ge and diamond, and of HCl and HBr from Ge, with zero-point terms added and the lowest of our mechanisms for each, r²SCAN+rVV10 was off by 0.33 eV on average (15% of their mean size), and too high in 4. On the same structures the error was 0.34 eV (15%) in HSE06-D3(BJ), 0.43 eV (19%) in rev-vdW-DF2, 0.49 eV (21%) in RPBE. Of 8 differences over 0.3 eV between those cases, r²SCAN+rVV10 had the right sign in 8, and was off by 0.63 eV (39%) on average. Most of the references rest on desorption peaks with an assumed prefactor, and are uncertain by about 15%. The largest misses, on diamond, are each for one mechanism. RPBE has no dispersion term, so can put a state that dispersion binds, as it does a large adsorbed molecule, far too high. The methods' agreement is therefore also counted without it."], "members": [{"member": "Cl* + H* → HCl(g), at neighbouring atoms of two dimers in one row (Ge–Cl and Ge–H)", "note": "Its own record lists a doubt.", "r²SCAN+rVV10": 1.71, "HSE06-D3(BJ)": 1.66, "rev-vdW-DF2": 1.39, "RPBE": 1.06}, {"member": "H* + H* → H₂(g), at neighbouring atoms of two dimers in one row (Ge–H and Ge–H)", "note": "Its own record lists a doubt. The program warned of one of its states in HSE06-D3(BJ).", "r²SCAN+rVV10": 1.86, "HSE06-D3(BJ)": 2.04, "rev-vdW-DF2": 1.16, "RPBE": 1.11}], "agreement": {"margin": 0.03, "all methods but RPBE": {"on_each_member's_sign": {"agree": 2, "disagree": 0}, "on_each_pair's_order": {"agree": 0, "disagree": 1}}, "all methods": {"on_each_member's_sign": {"agree": 2, "disagree": 0}, "on_each_pair's_order": {"agree": 0, "disagree": 1}}, "HSE06-D3(BJ) against r²SCAN+rVV10": {"on_each_member's_sign": {"agree": 2, "disagree": 0}, "on_each_pair's_order": {"agree": 1, "disagree": 0}, "mean_difference": 0.065, "mean_absolute_difference_as_percent_of_the_mean_size": 6.4, "mean_absolute_difference_in_changes_between_members_as_percent_of_their_mean_size": 153.3}, "rev-vdW-DF2 against r²SCAN+rVV10": {"on_each_member's_sign": {"agree": 2, "disagree": 0}, "on_each_pair's_order": {"agree": 0, "disagree": 1}, "mean_difference": -0.51, "mean_absolute_difference_as_percent_of_the_mean_size": 28.6, "mean_absolute_difference_in_changes_between_members_as_percent_of_their_mean_size": 253.3}, "RPBE against r²SCAN+rVV10": {"on_each_member's_sign": {"agree": 2, "disagree": 0}, "on_each_pair's_order": {"agree": 1, "disagree": 0}, "mean_difference": -0.7, "mean_absolute_difference_as_percent_of_the_mean_size": 39.2, "mean_absolute_difference_in_changes_between_members_as_percent_of_their_mean_size": 66.7}}}, {"quantity": "the reaction energy, in eV", "methods_and_checks": ["Plane-wave PAW DFT on slabs in the DFT code, with no zero-point terms. A learned potential proposed the structures, r²SCAN+rVV10 converged them, and any other method is a single point on those. This sort of step missed our check against measurements. Against 6 measured barriers to the desorption of H₂ from Si, Ge and diamond, and of HCl and HBr from Ge, with zero-point terms added and the lowest of our mechanisms for each, r²SCAN+rVV10 was off by 0.33 eV on average (15% of their mean size), and too high in 4. On the same structures the error was 0.34 eV (15%) in HSE06-D3(BJ), 0.43 eV (19%) in rev-vdW-DF2, 0.49 eV (21%) in RPBE. Of 8 differences over 0.3 eV between those cases, r²SCAN+rVV10 had the right sign in 8, and was off by 0.63 eV (39%) on average. Most of the references rest on desorption peaks with an assumed prefactor, and are uncertain by about 15%. The largest misses, on diamond, are each for one mechanism. RPBE has no dispersion term, so can put a state that dispersion binds, as it does a large adsorbed molecule, far too high. The methods' agreement is therefore also counted without it."], "members": [{"member": "Cl* + H* → HCl(g), at neighbouring atoms of two dimers in one row (Ge–Cl and Ge–H)", "note": "Its own record lists a doubt.", "r²SCAN+rVV10": 1.71, "HSE06-D3(BJ)": 1.66, "rev-vdW-DF2": 1.39, "RPBE": 1.03}, {"member": "H* + H* → H₂(g), at neighbouring atoms of two dimers in one row (Ge–H and Ge–H)", "note": "Its own record lists a doubt.", "r²SCAN+rVV10": 0.95, "HSE06-D3(BJ)": 0.91, "rev-vdW-DF2": 0.58, "RPBE": 0.41}], "agreement": {"margin": 0.03, "all methods but RPBE": {"on_each_member's_sign": {"agree": 2, "disagree": 0}, "on_each_pair's_order": {"agree": 1, "disagree": 0}}, "all methods": {"on_each_member's_sign": {"agree": 2, "disagree": 0}, "on_each_pair's_order": {"agree": 1, "disagree": 0}}, "HSE06-D3(BJ) against r²SCAN+rVV10": {"on_each_member's_sign": {"agree": 2, "disagree": 0}, "on_each_pair's_order": {"agree": 1, "disagree": 0}, "mean_difference": -0.045, "mean_absolute_difference_as_percent_of_the_mean_size": 3.4, "mean_absolute_difference_in_changes_between_members_as_percent_of_their_mean_size": 1.3}, "rev-vdW-DF2 against r²SCAN+rVV10": {"on_each_member's_sign": {"agree": 2, "disagree": 0}, "on_each_pair's_order": {"agree": 1, "disagree": 0}, "mean_difference": -0.345, "mean_absolute_difference_as_percent_of_the_mean_size": 25.9, "mean_absolute_difference_in_changes_between_members_as_percent_of_their_mean_size": 6.6}, "RPBE against r²SCAN+rVV10": {"on_each_member's_sign": {"agree": 2, "disagree": 0}, "on_each_pair's_order": {"agree": 1, "disagree": 0}, "mean_difference": -0.61, "mean_absolute_difference_as_percent_of_the_mean_size": 45.9, "mean_absolute_difference_in_changes_between_members_as_percent_of_their_mean_size": 18.4}}}]}